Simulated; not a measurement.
{"formula": "AgGaOS", "space_group": "P2_1/c", "property": "orbital make-up of the electronic states", "method": {"name": "r²SCAN, with Löwdin's projections of the states", "program": "our DFT code", "known_error": "In our tests on 61 crystals, our DFT code and VASP agreed within 0.05 eV on a centre and 1 point on a share nine times in ten, but another choice of orbitals often changes a share by 10 to 60% of itself, and typically moves a centre by 0.1 eV, or by 0.3 for an early metal's d and 0.7 for a metal's p."}, "notes": ["Our DFT code projects the states on free atoms' orbitals, made orthogonal by Löwdin's method, and our own script averages over energy, so counts and shares are approximate.", "A shell's centre is the mean energy of the middle 80% of its filled states, over all its element's atoms, and its marks are the means around their 10% and 90% points. Its count includes its share of the bonds, so a formally empty shell has one too.", "What a shell has below the lowest energy that is counted, as in the 2s bands of N, O and F, is left out, so its count can be short.", "Energies are from the valence-band top, and states are counted down to −12 eV, or −17 for Ga 4s. A shell may have gaps between its marks, so its centre is a mean and needn't be a level. Weight in a distant band can pull a mark far out, and the centre too.", "The shares of the highest filled and the lowest empty state are means over any states that are degenerate with them. Those within 0.3 eV can differ, since a flatter band nearby can outweigh that state.", "The remaining notes are on the crystal's structure and ground state.", "r²SCAN puts Cu's and Ag's filled d levels too high, so such a compound's gap is typically 0.6 to 1.1 eV too narrow, and can close."], "caution": "Some of these results are doubtful; see the notes after them.", "structure": {"cell": {"a": 9.218, "b": 5.508, "c": 5.834, "beta": 98.09}, "sites": [["Ag", "4e", 0.0398, 0.2183, 0.3365], ["Ga", "4e", 0.3992, 0.0887, 0.3128], ["O", "4e", 0.4578, 0.1626, 0.6294], ["S", "4e", 0.1906, 0.5384, 0.6181]], "relaxed_in": "r²SCAN", "starting_structure": "a calculated one from the Open Quantum Materials Database"}, "values": {"filled_shells": {"Ag 4d": {"electrons_per_atom": 9.8, "centre_eV": -3.43, "lower_mark_eV": -4.6, "upper_mark_eV": -1.7}, "Ga 4s": {"electrons_per_atom": 0.7, "centre_eV": -7.33, "lower_mark_eV": -12.1, "upper_mark_eV": -3.2}, "Ga 4p": {"electrons_per_atom": 0.8, "centre_eV": -4.41, "lower_mark_eV": -6.3, "upper_mark_eV": -1.7}, "O 2p": {"electrons_per_atom": 4.9, "centre_eV": -4.36, "lower_mark_eV": -7.4, "upper_mark_eV": -2.7}, "S 3p": {"electrons_per_atom": 4.8, "centre_eV": -2.54, "lower_mark_eV": -5.3, "upper_mark_eV": -0.4}}, "shares_within_0.3_eV_of_the_valence_band_top_percent": {"S 3p": 66, "Ag 4d": 23, "Ga 4p": 2, "O 2p": 2, "Ga 4s": 1, "the rest": 5}, "shares_within_0.3_eV_of_the_conduction_band_bottom_percent": {"Ga 4s": 30, "S 3p": 17, "Ag 4d": 6, "Ga 4p": 3, "O 2p": 2, "the rest": 43}, "shares_of_the_highest_filled_state_percent": {"S 3p": 68, "Ag 4d": 23, "Ga 4p": 2, "O 2p": 2, "Ga 4s": 1, "the rest": 4}, "shares_of_the_lowest_empty_state_percent": {"Ga 4s": 31, "S 3p": 17, "Ag 4d": 7, "Ga 4p": 2, "the rest": 42}}, "ground_state": {"method": "r²SCAN", "program": "our DFT code", "energy_above_hull_meV_per_atom": 103, "magnetic_order": "none"}, "notes_on_the_results": {"notes": ["The rest of the states lies in shells that aren't named, such as most elements' outer s, or in no orbital, as between the atoms. At the conduction-band bottom it is so large that the named shells are a poor description. Most metals' empty p shells aren't projected on, so their neighbours' counts and shares take in part of that weight.", "The remaining notes are on the crystal's structure and ground state.", "The crystal's relaxation began in space group P2_1 with 16 atoms in the primitive cell, and ended within 0.03 Å of the higher symmetry of space group P2_1/c.", "Started from a learned potential's guess instead, DFT relaxes the crystal into another form, with space group P2_1/c and 18.66 Å³ per atom, which is 7 meV per atom lower, and which the energy above the hull doesn't count."]}, "run_times": {"this_property": ["Our DFT code, r²SCAN single point with density of states (16 atoms, 75 k-points, 600-point k-mesh for the density of states): 27 s on 16 vCPUs (AMD EPYC)."]}}